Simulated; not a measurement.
{"formula": "NaZnPO4", "space_group": "P2_1/c", "property": "point defect", "of": {"defect": "Zn on Na's site"}, "method": {"name": "HSE06 supercell at one k-point, with the atoms held where r²SCAN left them after a search in PBEsol, and corrected for its size", "program": "VASP 6.6.1, with our DFT code for the band gap and the permittivities, and pydefect 0.10.1 for the correction"}, "notes": ["Charges from +1 to −1 were calculated, in a supercell of 112 atoms whose images lie 12.4 Å apart. There, at one mean-value k-point, away from Γ, VASP relaxed eleven defect structures with PBEsol, and then, with r²SCAN, the best at each charge that the defect held. A relaxation stops, often at its first step in the second functional, once it is predicted to gain under 4 meV more in the first or 8 meV in the second, and that gain is counted. One that runs out of steps may have up to 50 meV left. The size correction (after Kumagai and Oba) uses a static permittivity of 4.7 to 5.8 by axis.", "Only the nearest neighbours are listed, so longer bonds may be left out.", "The remaining notes are on the crystal's structure and ground state.", "The gap in r²SCAN is typically 20 to 30% too narrow, by our tests."], "caution": "Some of these results are doubtful; see the notes after them.", "values": {"host_band_gap_eV": 5.87, "stable_charges": [1, 0, -1], "transition_levels": [{"charges": "+1/0", "above_valence_band_eV": 4.92, "below_conduction_band_eV": 0.94}, {"charges": "0/-1", "above_valence_band_eV": 4.95, "below_conduction_band_eV": 0.92}]}, "structure": {"cell": {"a": 5.201, "b": 9.957, "c": 8.991, "beta": 124.95}, "sites": [["Na", "4e", 0.2007, 0.1164, 0.4841], ["Zn", "4e", 0.3019, 0.6699, 0.5068], ["P", "4e", 0.4202, 0.0983, 0.2195], ["O", "4e", 0.1126, 0.1265, 0.202], ["O", "4e", 0.3055, 0.6441, 0.087], ["O", "4e", 0.4164, 0.1745, 0.0701], ["O", "4e", 0.4724, 0.553, 0.714]], "relaxed_in": "r²SCAN", "starting_structure": "a calculated one from the Materials Project"}, "ground_state": {"method": "r²SCAN", "program": "our DFT code", "energy_above_hull_meV_per_atom": 0, "magnetic_order": "none"}, "notes_on_the_results": {"notes": ["VASP then ran HSE06 on three of the defect's structures and on the perfect cell, with the atoms held. Those are the states that were stable in r²SCAN or might become so, and the hybrid hasn't tested any other charge. The valence-band top is the perfect cell's highest level, moved by r²SCAN's step from its k-point to the true top, and the gap of 5.9 eV is HSE06's by our DFT code.", "As the Fermi level rises through the gap, the defect's charge goes from +1 to 0, then −1. (+1/0) lies 4.92 eV above the valence-band top and 0.94 eV below the conduction-band bottom. (0/−1) lies 4.95 eV above the valence-band top and 0.92 eV below the conduction-band bottom.", "Counting from the valence-band top, the study from r²SCAN's energies, in the same gap, has (+1/0) at 4.77 eV; (0/−1) at 4.86 eV.", "At a charge of +1, it has 4 O at 1.99 to 2.05 Å, where Na had 5 O at 2.28 to 2.70 Å (of which 1 O is now 2.99 Å away), and lies 0.3 Å off the site. At a charge of 0, with one unpaired electron and 58% of the atoms' spin on one Zn, it has 4 O at 2.13 to 2.31 Å, where Na had 5 O at 2.28 to 2.70 Å (of which 1 O is now 2.96 Å away). At a charge of −1, it has 3 O at 2.26 to 2.72 Å and 1 Zn at 2.53 Å, where Na had 5 O at 2.28 to 2.70 Å (of which 2 O are now 2.81 to 3.36 Å away), and lies 0.6 Å off the site, and 2 O atoms have moved 0.6 to 0.8 Å away from the defect's site.", "The charge 0 is stable by only 0.02 eV, which is within this method's error, so it may not be stable at all. HSE06 often makes so wide a gap too narrow, by a few tenths of an eV or, in the widest, by over 2 eV, so levels may lie further from one edge or both than is given, and one just inside the true gap may be missed.", "Another form of this crystal is 1 meV per atom lower, so this one may be unstable to a distortion that this supercell can't hold."], "on_the_method": {"known_error": "This sort of defect wasn't checked systematically, but donors' levels deeper than 0.1 eV were 0.3 eV from measured ones on average, and anion vacancies' 0.5 eV."}}, "run_times": {"this_property": ["Our DFT code, r²SCAN single point (28 atoms, 24 k-points): 13 s on 4 vCPUs (AMD EPYC).", "Our DFT code, HSE06 single point with band energies (28 atoms, 12 k-points, bands at 2 k-points): 97 s on 16 vCPUs (AMD EPYC).", "Our DFT code, r²SCAN single point with band energies (28 atoms, 72 k-points, bands at 4 k-points): 10 s on 16 vCPUs (AMD EPYC).", "Our DFT code, r²SCAN DFPT Γ-point phonons, permittivity and Born charges with their ground state (28 atoms, 24 k-points, further k-points of its own for the field's response): 45 s on 16 vCPUs (AMD EPYC).", "pydefect, finite-size charge corrections, 12 runs: 2 to 3 s each on 4 vCPUs (AMD EPYC), summing to 26 s.", "Its runs, timed or not, include those on the perfect crystal, and the semilocal search for the defect's structures."]}}